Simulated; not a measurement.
{"formula": "Ag3SbSe2S2", "space_group": "C2", "property": "point defect", "of": {"defect": "Sb on Ag's site", "site_is_one_of": [["Ag", "2a", 0, 0, 0], ["Ag", "4c", 0.2191, 0.3434, 0.2694]]}, "method": {"name": "HSE06 supercell at one k-point, with the atoms held where r²SCAN+rVV10 left them after a search in PBEsol, and corrected for its size", "program": "VASP 6.6.1, with our DFT code for the band gap and the permittivities, our DFT code for the step to the valence-band top, and pydefect 0.10.1 for the correction", "known_error": "This sort of defect wasn't checked systematically, but donors' levels deeper than 0.1 eV were 0.3 eV from measured ones on average, and anion vacancies' 0.5 eV. Any check of this hybrid's levels against measurement, here or in the notes, used r²SCAN's step from the supercell's highest filled level to the valence-band top. None was repeated with the hybrid's own step, which is used here. That step is calculated in our DFT code, and is taken to be the same in VASP."}, "notes": ["Charges from +4 to 0 were calculated, in a supercell of 48 atoms whose images lie 10.7 Å apart. There, at one mean-value k-point, away from Γ, VASP relaxed 19 defect structures with PBEsol, and then, with r²SCAN+rVV10, the best at each charge that the defect held. A relaxation stops, often at its first step in the second functional, once it is predicted to gain under 4 meV more in the first or 8 meV in the second, and that gain is counted. One that runs out of steps may have up to 50 meV left. The size correction (after Kumagai and Oba) uses a static permittivity of 10.7 to 14.6 by axis.", "Only the nearest neighbours are listed, so longer bonds may be left out.", "The remaining notes are on the crystal's structure and ground state.", "r²SCAN+rVV10 puts Cu's and Ag's filled d levels too high, so such a compound's gap is typically 0.6 to 1.1 eV too narrow, and can close."], "caution": "Some of these results are doubtful; see the notes after them.", "structure": {"cell": {"a": 12.639, "b": 5.698, "c": 6.149, "beta": 118.61}, "sites": [["Ag", "2a", 0, 0, 0], ["Ag", "4c", 0.2191, 0.3434, 0.2694], ["Sb", "2b", 0, 0.4438, 0.5], ["Se", "4c", 0.1435, 0.169, 0.8354], ["S", "4c", 0.1099, 0.6717, 0.3511]], "relaxed_in": "r²SCAN+rVV10", "starting_structure": "a calculated one from the Open Quantum Materials Database"}, "values": {"host_band_gap_eV": 1.08, "stable_charges": [2, 1, 0], "further_charges_may_be_stable": true, "transition_levels": [{"charges": "+2/+1", "above_valence_band_eV": 0.36, "below_conduction_band_eV": 0.72}, {"charges": "+1/0", "above_valence_band_eV": 0.4, "below_conduction_band_eV": 0.68}]}, "ground_state": {"method": "r²SCAN+rVV10", "program": "our DFT code", "energy_above_hull_meV_per_atom": 42, "magnetic_order": "none"}, "notes_on_the_results": {"notes": ["From another starting structure this defect rearranged the whole cell, so a lower form exists, its energies are upper limits, and its levels may be wrong.", "VASP then ran HSE06 on three of the defect's structures and on the perfect cell, with the atoms held. Those are the states that were stable in r²SCAN or might become so, and the hybrid hasn't tested any other charge. The valence-band top is the perfect cell's highest level, moved by HSE06's own step from its k-point to the true top, and the gap of 1.1 eV is HSE06's by our DFT code. These values leave out spin–orbit coupling, which hardly changes the ground state's gap. The step from the perfect cell's highest filled level to the valence-band top is 0.35 eV, by two HSE06 runs in our DFT code on r²SCAN+rVV10's structures: the perfect supercell at its one k-point, and the crystal's own cell on a k-mesh. Having only one k-point shifts that level, usually downwards through the exact exchange, and counting the step from it cancels that error.", "As the Fermi level rises through the gap, the defect's charge goes from +2 to +1, then 0. (+2/+1) lies 0.36 eV above the valence-band top and 0.72 eV below the conduction-band bottom. (+1/0) lies 0.40 eV above the valence-band top and 0.68 eV below the conduction-band bottom. No negative state was found to be stable in the gap.", "Counting from the valence-band top, the study from r²SCAN+rVV10's energies, in the same gap, has (+2/0) at 0.44 eV.", "At a charge of +2, it has 2 S at 2.64 to 2.69 Å, 2 Se at 2.78 to 2.92 Å and 1 Ag at 3.08 Å, where Ag had 2 Se at 2.65 Å, 2 S at 2.69 Å and 2 Ag at 3.14 Å (of which 1 Ag is now 3.36 Å away), and lies 0.3 Å off the site. At a charge of +1, with one unpaired electron and 38% of the atoms' spin on one Sb, it has 2 S at 2.72 to 2.81 Å, 2 Se at 2.77 to 2.93 Å and 2 Ag at 2.94 to 3.08 Å, where Ag had 2 Se at 2.65 Å, 2 S at 2.69 Å and 2 Ag at 3.14 Å. At a charge of 0, it has 2 S at 2.40 to 2.67 Å, 2 Se at 2.77 to 2.96 Å and 2 Ag at 3.19 to 3.27 Å, where Ag had 2 Se at 2.65 Å, 2 S at 2.69 Å and 2 Ag at 3.14 Å, and lies 0.6 Å off the site, and one S atom has moved 0.9 Å towards the defect's site.", "At a charge of 0, HSE06 leaves a force of 0.8 eV/Å, net of any in the perfect cell, on an atom, so that state might gain up to some tenths of an eV by relaxing.", "It didn't settle on every site, so a lower one may have been missed. No run was made at a negative charge, since the search stops where PBEsol shows no level of the defect's own for more electrons, so such a state isn't ruled out.", "The charge +1 is stable by only 0.02 eV, which is within this method's error, so it may not be stable at all.", "The remaining notes are on the crystal's structure and ground state.", "The crystal's relaxation moved far from the starting structure."]}, "run_times": {"this_property": ["Our DFT code, r²SCAN single point, 2 runs (8 atoms): 22 s (200 k-points) and 46 s (48 k-points) on 4 vCPUs.", "Our DFT code, r²SCAN single point with band energies (8 atoms, 120 k-points, bands at 172 k-points): 19 s on 16 vCPUs (AMD EPYC).", "Our DFT code, r²SCAN single point with band energies (8 atoms, 120 k-points, bands at 5 k-points): 25 s on 4 vCPUs (AMD EPYC).", "Our DFT code, HSE06 single point with band energies (8 atoms, 75 k-points, bands at 2 k-points): 96 s on 16 vCPUs (AMD EPYC).", "Our DFT code, r²SCAN single point with band energies (8 atoms, 5×5×5 k-mesh, bands at 4 k-points): 16 s on 4 vCPUs (AMD EPYC).", "Our DFT code, r²SCAN DFPT Γ-point phonons, permittivity and Born charges with their ground state (8 atoms, 200 k-points, further k-points of its own for the field's response): 2.3 min on 16 vCPUs (AMD EPYC).", "pydefect, finite-size charge corrections, 18 runs: 2 to 4 s each on 4 vCPUs (AMD EPYC), summing to 49 s.", "Our DFT code, HSE06 single point of the perfect supercell for the step to the valence-band top (48 atoms, 1 k-point): 13 s on 16 vCPUs (Intel Xeon).", "Our DFT code, HSE06 single point with band edges for the step to the valence-band top (8 atoms, 125 k-points): 15 s on 16 vCPUs (Intel Xeon).", "Its runs, timed or not, include those on the perfect crystal, and the semilocal search for the defect's structures."]}}